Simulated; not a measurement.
{"formula": "CaAu6Al4", "space_group": "P-6m2", "property": "optical response and colour of a metal", "method": {"name": "r²SCAN", "program": "dft", "known_error": "In our tests on 21 metals, its reflectance near 633 nm missed the measured one by 4 percentage points in the median, but by 19 to 28 in copper, TiN and AuAl₂, and in an earlier test by 38 in VN."}, "notes": ["The spectrum is that of independent particles, without local fields or spin–orbit coupling. The free electrons' damping isn't calculated, but taken as 0.1 eV. The transitions between bands are smeared by 0.1 eV, and their lifetimes, which would smooth peaks and dips, are left out.", "A reflectance is a flat surface's at normal incidence, and the colour is that of its mirror reflection in daylight. They and ε are means over polarisations. The film is free-standing and has that mean ε, and the sunlight is AM1.5G. The sphere is far smaller than the wavelength, and a value for a range is a mean over photon energy.", "r²SCAN puts the filled d bands of Au too high, so any transitions from them begin too low, in a true metal by some tenths of an eV.", "The lowest plasmon is taken as the first energy at which ε₁ rises through zero with an ε₂ under 2, or under 5 if that zero is sharp. The strongest peak of energy loss can lie far higher. Over 8 eV ε₁ often grazes zero, so the plasmon can be many eV wide, and another zero could have counted. Its energy hasn't been tested against measurement."], "structure": {"cell": {"a": 7.389, "c": 4.222}, "sites": [["Ca", "1a", 0, 0, 0], ["Au", "3j", 0.5338, 0.4662, 0], ["Au", "3k", 0.1945, 0.8055, 0.5], ["Al", "1c", "1/3", "2/3", 0], ["Al", "3k", 0.8004, 0.1996, 0.5]], "relaxed_in": "r²SCAN", "starting_structure": "a calculated one from the Alexandria database"}, "values": {"unscreened_plasma_energy_of_free_electrons_eV": 5.56, "least_unscreened_plasma_energy_over_polarisations_eV": 5.32, "polarisation_of_plasmon_and_onset": "along c", "lowest_plasmon_eV": 10.77, "interband_onset_eV": null, "reflectance_percent": {"450 nm": 62, "550 nm": 70, "633 nm": 70, "650 nm": 71}, "permittivity_at_633_nm": {"ε1": -14, "ε2": 19}, "interband_ε2": {"0.5 eV": 91, "0.75 eV": 77, "1 eV": 55, "1.25 eV": 33, "1.5 eV": 25, "2 eV": 18, "3 eV": 9.9, "5 eV": 4.7}, "plasmonic_quality_−ε1/ε2_at_633_nm": 0.72, "colour_CIELAB": {"L*": 86, "a*": 0, "b*": 6, "C*": 6}, "sunlight_absorbed_by_an_opaque_piece_percent": 28, "daylight_through_a_10_nm_film_percent": 25, "width_of_hyperbolic_range_eV": 0.0, "absorption_of_a_small_sphere_in_water_um2_per_um3": {"400 to 700 nm": 18, "700 to 1350 nm": 3.2}, "mean_interband_ε2_from_800_to_2500_nm": 53}, "ground_state": {"method": "r²SCAN", "program": "dft", "energy_above_hull_meV_per_atom": 47, "magnetic_order": "none"}, "notes_on_the_results": {"notes": ["The free electrons' plasma energy is 5.56 eV (5.3 across c and 6.0 along c). The plasmon is given for light polarised along c, where the crystal conducts best. With the transitions between bands, the lowest plasmon lies at 10.77 eV, where that polarisation's ε₁ rises through zero and ε₂, with the free electrons' part, is 1.9.", "For light polarised along c, the ε₂ of the transitions between bands is already over 1 at 0.3 eV, the lowest energy that is looked at, so no onset is given. A clear window, in which it stays under 1 just above the plasmon, is looked for only where the plasmon lies under 5 eV.", "At 633 nm, depending on the polarisation, it reflects 68% across c and 74% along c, a contrast of 6 points.", "The absorption of a small sphere of it in water has no strong, clear peak between 0.5 and 5 eV, but rises to 112 μm² per μm³ by 5 eV. The sphere's plasmon needs ε₁ near −3.5 and a small ε₂."]}, "run_times": {"this_property": ["r²SCAN single point with independent-particle optics (11 atoms, 360 k-points, 135 bands, k·p interpolation between the k-points): 99 s on 4 vCPUs (AMD EPYC)."]}}